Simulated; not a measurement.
{"formula": "AgIn6Sn3", "space_group": "P2_1/m", "property": "relaxed structure and formation energy", "method": {"name": "r²SCAN", "program": "dft", "known_error": "On alloys and other crystals with few anions or none in our tests, it missed measured formation enthalpies by 0.05 eV per atom and volumes by 1.5% on average. Its competing phases and elements may have used any of our builds. Put on one zero, their energies agreed within 0.13 meV per atom in nine of ten, but about one magnetic run in fifty ended in another state."}, "notes": ["The hull is built from a list of measured and predicted phases of these elements, in the same method. Most of those were relaxed by a learned potential and then loosely by DFT, which in a few left the potential's cell as it was.", "In our tests the cohesive energies of 22 transition metals missed by 0.4 eV per atom on average, and a compound carries its elements' errors in proportion.", "The states at the Fermi level are averaged over about 0.1 eV.", "A label such as In1 counts that element's sites, in the structure's order.", "The formation energy is relative to fcc Ag, tetragonal In and grey Sn.", "Our list of phases has no other structure of this formula, so none was compared.", "r²SCAN puts grey tin, the reference for Sn, about 0.1 eV per atom too far below white tin, the metal (against the real difference in Mehl et al., arXiv:2010.07168). So a metal's formation energy can be about 0.1 eV too high for each Sn atom, as our fit to measured intermetallics also finds, with a wide scatter. That changes its energy above the hull only where elemental Sn is a competing phase."], "caution": "Some of these results are doubtful; see the notes after them.", "structure": {"cell": {"a": 10.498, "b": 4.365, "c": 12.446, "beta": 111.99}, "sites": [["Ag", "2e", 0.2211, 0.25, 0.088], ["In", "2e", -0.0114, 0.25, 0.583], ["In", "2e", 0.3749, 0.25, 0.4162], ["In", "2e", 0.4939, 0.25, 0.0945], ["In", "2e", 0.6045, 0.25, 0.7573], ["In", "2e", 0.7799, 0.25, 0.082], ["In", "2e", 0.9595, 0.25, 0.8953], ["Sn", "2e", 0.0734, 0.25, 0.2762], ["Sn", "2e", 0.2954, 0.25, 0.7413], ["Sn", "2e", 0.6734, 0.25, 0.4182]], "relaxed_in": "r²SCAN", "before_relaxation": {"source": "a calculated one from the Alexandria database", "space_group": "P2_1/m", "cell": {"a": 10.607, "b": 4.516, "c": 11.873, "beta": 104.7}, "sites": [["Ag", "2e", 0.1975, 0.25, 0.0984], ["In", "2e", 0.0818, 0.25, 0.5883], ["In", "2e", 0.3179, 0.25, 0.4356], ["In", "2e", 0.4611, 0.25, 0.0809], ["In", "2e", 0.6538, 0.25, 0.7508], ["In", "2e", 0.775, 0.25, 0.0757], ["In", "2e", 0.9824, 0.25, 0.8863], ["Sn", "2e", 0.0421, 0.25, 0.2939], ["Sn", "2e", 0.3463, 0.25, 0.7733], ["Sn", "2e", 0.5926, 0.25, 0.3858]]}}, "values": {"formation_energy_eV_per_atom": 0.05, "energy_above_hull_meV_per_atom": 78, "cohesive_energy_eV_per_atom": 2.65, "band_gap_eV": 0.0, "states_at_fermi_level_per_eV_per_atom": 0.4, "unenhanced_sommerfeld_coefficient_mJ_per_K2_per_mol_of_atoms": 0.94, "density_g_per_cm3": 7.24, "volume_Å3_per_atom": 26.44, "magnetic_order": "none", "formation_energy_with_spin_orbit_eV_per_atom": 0.05, "band_gap_with_spin_orbit_eV": 0.0, "states_at_fermi_level_with_spin_orbit_per_eV_per_atom": 0.4, "dimensions_of_bonding": 3, "is_polar": false, "nearest_neighbours_Å": {"Ag–In": 2.84, "In–Sn": 2.98, "Sn–Sn": 3.05}, "neighbours": {"Ag": "8 In at 2.84 to 3.04 Å and 1 Sn at 3.26 Å", "In1": "4 Sn (2 at 3.02, 1 at 3.08 and 1 at 3.17 Å) and 2 In at 3.07 Å", "In2": "4 Sn (1 at 2.99, 1 at 3.12 and 2 at 3.17 Å) and 4 In (2 at 3.13 and 2 at 3.45 Å)", "In3": "1 Ag at 2.84 Å, 7 In at 3.06 to 3.62 Å and 2 Sn at 3.23 Å", "In4": "2 Ag at 3.03 Å, 5 In (2 at 3.13, 2 at 3.26 and 1 at 3.47 Å) and 3 Sn (1 at 3.18 and 2 at 3.64 Å)", "In5": "2 Ag at 3.04 Å, 6 In at 3.06 to 3.62 Å and 3 Sn (1 at 3.12 and 2 at 3.39 Å)", "In6": "3 Ag (1 at 2.89 and 2 at 2.95 Å), 2 Sn at 2.98 Å and 6 In at 3.26 to 3.50 Å", "Sn1": "6 In at 2.98 to 3.12 Å and 1 Ag at 3.26 Å", "Sn2": "2 Sn at 3.05 Å and 6 In at 3.08 to 3.39 Å", "Sn3": "2 Sn at 3.05 Å and 6 In (1 at 3.12, 3 at 3.17 and 2 at 3.64 Å)"}, "lowest_mixture_of_other_formulas": [{"formula": "In", "space_group": "Cmce", "share_of_atoms": 0.4, "formation_energy_eV_per_atom": -0.019, "lies_below_the_elements_reference": true, "structure_is_by_analogy": true}, {"formula": "AgIn2", "space_group": "Fm-3m", "share_of_atoms": 0.3, "formation_energy_eV_per_atom": -0.066, "structure_is_by_analogy": true}, {"formula": "Sn", "share_of_atoms": 0.3}], "energy_above_that_mixture_meV_per_atom": 78}, "notes_on_the_results": {"notes": ["DFT reaches this structure both by itself and after a learned potential has taken the relaxation's first steps. No distortion of lower symmetry was looked for, except any that an order of spins or orbitals brings, so the crystal may be unstable against one.", "The values with spin–orbit coupling rest on a further run, with no atom moved. All the others leave it out. The coupling's change in the states at the Fermi level is only rough, above all near a band's edge, since its tetrahedra aren't corrected for the bands' curvature.", "The crystal's relaxation moved far from the starting structure.", "The AgIn₂ in the mixture lies 19 meV per atom below a measured form, which is in space group I4/mcm (COD 1509415).", "No lower state came from starting with parallel or opposed spins."]}, "run_times": {"relaxation_and_ground_state": ["The learned potential PET-MAD, first guess at the structure, which DFT may not use (20 atoms): 16 s on 4 vCPUs (AMD EPYC).", "r²SCAN single point, 2 runs (20 atoms, 18 k-points, spin-polarised): 45 to 47 s each on 4 vCPUs (Intel Xeon).", "r²SCAN single point, 20 runs (20 atoms): from 5 s (60 k-points, light settings) to 48 s (60 k-points, spin-polarised, light settings) on 16 vCPUs, summing to 8.9 min.", "r²SCAN relaxation, 6 runs (20 atoms): from 27 s (72 k-points, 9 steps) to 2.2 min (168 k-points, 8 steps) on 16 vCPUs, summing to 7.6 min.", "r²SCAN single point with band energies (20 atoms, 90 k-points, bands at 140 k-points): 27 s on 16 vCPUs (AMD EPYC).", "r²SCAN single point with density of states (20 atoms, 48 k-points, 384-point k-mesh for the density of states): 42 s on 16 vCPUs (Intel Xeon).", "r²SCAN+SOC single point with density of states (20 atoms, 48 k-points, 384-point k-mesh for the density of states): 1.8 min on 16 vCPUs (Intel Xeon).", "Together these used 5.3 vCPU-hours."]}}